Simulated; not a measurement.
{"formula": "Cs2BeF4", "space_group": "Pnma", "property": "infrared spectrum", "method": {"name": "r²SCAN, from the harmonic vibrations at Γ and the Born charges", "program": "dft", "known_error": "In our tests of r²SCAN on 200 measured infrared and Raman lines of 41 crystals, half of the frequencies were within 1.6% and nine in ten within 7%, soft ones worst, but no intensity was compared with a measurement."}, "notes": ["By symmetry, the optical modes are 13Ag + 8B1g + 13B2g + 8B3g, seen in Raman spectra alone; 12B1u + 7B2u + 12B3u, seen in infrared spectra alone; and 8Au, seen in neither.", "Only a few kinds of bond are examined in naming a mode's motion, so it may also stretch others.", "The lines are at their harmonic, transverse frequencies. Stability away from Γ wasn't calculated. Intensities are areas, averaged over directions and for a mole of the formula as it's written. A relative one has the largest as 100, and is null where symmetry forbids the line. Brackets give the direction of the field that is absorbed. Only the main shares of the kinetic energy are given.", "The remaining notes are on the crystal's structure and ground state.", "The gap of a halide in r²SCAN is typically 25 to 35% too narrow, by our tests."], "caution": "Some of these results are doubtful; see the notes after them.", "values": {"infrared_active_lines": 31, "strongest_line_cm-1": 796, "its_intensity_km_per_mol": 510, "total_intensity_km_per_mol": 1907, "highest_polar_longitudinal_frequency_cm-1": 864, "lines": [{"frequency_cm-1": 43, "symmetry": "Ag", "relative_intensity": null, "raman_active": true, "kinetic_energy": "Cs 81%, F 18%"}, {"frequency_cm-1": 45, "symmetry": "B1u (∥ c)", "relative_intensity": 0, "raman_active": false, "kinetic_energy": "Cs 90%"}, {"frequency_cm-1": 47, "symmetry": "B1g", "relative_intensity": null, "raman_active": true, "kinetic_energy": "Cs 90%"}, {"frequency_cm-1": 49, "symmetry": "Au", "relative_intensity": null, "raman_active": false, "kinetic_energy": "Cs 87%"}, {"frequency_cm-1": 50, "symmetry": "Ag", "relative_intensity": null, "raman_active": true, "kinetic_energy": "Cs 99%"}, {"frequency_cm-1": 52, "symmetry": "B3g", "relative_intensity": null, "raman_active": true, "kinetic_energy": "Cs 90%"}, {"frequency_cm-1": 54, "symmetry": "B2g", "relative_intensity": null, "raman_active": true, "kinetic_energy": "Cs 99%"}, {"frequency_cm-1": 55, "symmetry": "B3u (∥ a)", "relative_intensity": 0, "raman_active": false, "kinetic_energy": "Cs 98%"}, {"frequency_cm-1": 57, "symmetry": "Au", "relative_intensity": null, "raman_active": false, "kinetic_energy": "Cs 90%"}, {"frequency_cm-1": 61, "symmetry": "B2g", "relative_intensity": null, "raman_active": true, "kinetic_energy": "Cs 99%"}, {"frequency_cm-1": 62, "symmetry": "Ag", "relative_intensity": null, "raman_active": true, "kinetic_energy": "Cs 89%"}, {"frequency_cm-1": 62, "symmetry": "B3g", "relative_intensity": null, "raman_active": true, "kinetic_energy": "Cs 88%"}, {"frequency_cm-1": 63, "symmetry": "B1g", "relative_intensity": null, "raman_active": true, "kinetic_energy": "Cs 78%, F 20%"}, {"frequency_cm-1": 65, "symmetry": "Ag", "relative_intensity": null, "raman_active": true, "kinetic_energy": "Cs 87%"}, {"frequency_cm-1": 66, "symmetry": "B1u (∥ c)", "relative_intensity": 0, "raman_active": false, "kinetic_energy": "Cs 90%"}, {"frequency_cm-1": 67, "symmetry": "B3u (∥ a)", "relative_intensity": 0, "raman_active": false, "kinetic_energy": "Cs 97%"}, {"frequency_cm-1": 70, "symmetry": "B2u (∥ b)", "relative_intensity": 0, "raman_active": false, "kinetic_energy": "Cs 80%, F 20%"}, {"frequency_cm-1": 70, "symmetry": "B3u (∥ a)", "relative_intensity": 0, "raman_active": false, "kinetic_energy": "Cs 94%"}, {"frequency_cm-1": 75, "symmetry": "B2g", "relative_intensity": null, "raman_active": true, "kinetic_energy": "Cs 83%, F 15%"}, {"frequency_cm-1": 80, "symmetry": "B2u (∥ b)", "relative_intensity": 5, "raman_active": false, "kinetic_energy": "F 72%, Cs 26%"}, {"frequency_cm-1": 82, "symmetry": "Au", "relative_intensity": null, "raman_active": false, "kinetic_energy": "F 90%"}, {"frequency_cm-1": 83, "symmetry": "B3g", "relative_intensity": null, "raman_active": true, "kinetic_energy": "F 96%", "motion": "turns BeF₄ groups"}, {"frequency_cm-1": 83, "symmetry": "B2g", "relative_intensity": null, "raman_active": true, "kinetic_energy": "Cs 92%"}, {"frequency_cm-1": 87, "symmetry": "B1g", "relative_intensity": null, "raman_active": true, "kinetic_energy": "F 88%", "motion": "turns BeF₄ groups"}, {"frequency_cm-1": 89, "symmetry": "B1u (∥ c)", "relative_intensity": 0, "raman_active": false, "kinetic_energy": "Cs 86%"}, {"frequency_cm-1": 94, "symmetry": "Au", "relative_intensity": null, "raman_active": false, "kinetic_energy": "F 94%", "motion": "turns BeF₄ groups"}, {"frequency_cm-1": 95, "symmetry": "B2u (∥ b)", "relative_intensity": 2, "raman_active": false, "kinetic_energy": "F 96%", "motion": "turns BeF₄ groups"}, {"frequency_cm-1": 101, "symmetry": "B1u (∥ c)", "relative_intensity": 13, "raman_active": false, "kinetic_energy": "F 70%, Cs 24%", "motion": "shifts BeF₄ groups"}, {"frequency_cm-1": 101, "symmetry": "B3g", "relative_intensity": null, "raman_active": true, "kinetic_energy": "F 89%", "motion": "turns BeF₄ groups"}, {"frequency_cm-1": 104, "symmetry": "Ag", "relative_intensity": null, "raman_active": true, "kinetic_energy": "F 78%", "motion": "shifts BeF₄ groups"}, {"frequency_cm-1": 104, "symmetry": "B1g", "relative_intensity": null, "raman_active": true, "kinetic_energy": "F 98%", "motion": "turns BeF₄ groups"}, {"frequency_cm-1": 107, "symmetry": "B2g", "relative_intensity": null, "raman_active": true, "kinetic_energy": "F 95%", "motion": "turns BeF₄ groups"}, {"frequency_cm-1": 108, "symmetry": "B1u (∥ c)", "relative_intensity": 2, "raman_active": false, "kinetic_energy": "F 86%", "motion": "turns BeF₄ groups"}, {"frequency_cm-1": 112, "symmetry": "B3u (∥ a)", "relative_intensity": 6, "raman_active": false, "kinetic_energy": "F 92%", "motion": "turns BeF₄ groups"}, {"frequency_cm-1": 112, "symmetry": "Ag", "relative_intensity": null, "raman_active": true, "kinetic_energy": "F 90%", "motion": "turns BeF₄ groups"}, {"frequency_cm-1": 113, "symmetry": "B3g", "relative_intensity": null, "raman_active": true, "kinetic_energy": "F 85%"}, {"frequency_cm-1": 114, "symmetry": "B3u (∥ a)", "relative_intensity": 15, "raman_active": false, "kinetic_energy": "F 74%, Cs 20%", "motion": "shifts BeF₄ groups"}, {"frequency_cm-1": 116, "symmetry": "B2u (∥ b)", "relative_intensity": 16, "raman_active": false, "kinetic_energy": "F 81%"}, {"frequency_cm-1": 116, "symmetry": "B1g", "relative_intensity": null, "raman_active": true, "kinetic_energy": "F 76%, Cs 20%"}, {"frequency_cm-1": 118, "symmetry": "Au", "relative_intensity": null, "raman_active": false, "kinetic_energy": "F 85%"}, {"frequency_cm-1": 121, "symmetry": "Ag", "relative_intensity": null, "raman_active": true, "kinetic_energy": "F 73%, Cs 20%", "motion": "shifts BeF₄ groups"}, {"frequency_cm-1": 121, "symmetry": "B2g", "relative_intensity": null, "raman_active": true, "kinetic_energy": "F 73%, Cs 20%", "motion": "shifts BeF₄ groups"}, {"frequency_cm-1": 122, "symmetry": "B1u (∥ c)", "relative_intensity": 7, "raman_active": false, "kinetic_energy": "F 72%, Cs 21%", "motion": "shifts BeF₄ groups"}, {"frequency_cm-1": 134, "symmetry": "B2g", "relative_intensity": null, "raman_active": true, "kinetic_energy": "F 85%", "motion": "shifts BeF₄ groups"}, {"frequency_cm-1": 144, "symmetry": "B3u (∥ a)", "relative_intensity": 2, "raman_active": false, "kinetic_energy": "F 81%", "motion": "shifts BeF₄ groups"}, {"frequency_cm-1": 245, "symmetry": "Ag", "relative_intensity": null, "raman_active": true, "kinetic_energy": "F 99%", "motion": "bends BeF₄ groups"}, {"frequency_cm-1": 249, "symmetry": "B3u (∥ a)", "relative_intensity": 0, "raman_active": false, "kinetic_energy": "F 100%", "motion": "bends BeF₄ groups"}, {"frequency_cm-1": 250, "symmetry": "B2u (∥ b)", "relative_intensity": 0, "raman_active": false, "kinetic_energy": "F 100%", "motion": "bends BeF₄ groups"}, {"frequency_cm-1": 250, "symmetry": "Au", "relative_intensity": null, "raman_active": false, "kinetic_energy": "F 100%", "motion": "bends BeF₄ groups"}, {"frequency_cm-1": 252, "symmetry": "B2g", "relative_intensity": null, "raman_active": true, "kinetic_energy": "F 99%", "motion": "bends BeF₄ groups"}, {"frequency_cm-1": 254, "symmetry": "B1g", "relative_intensity": null, "raman_active": true, "kinetic_energy": "F 100%", "motion": "bends BeF₄ groups"}, {"frequency_cm-1": 254, "symmetry": "B3g", "relative_intensity": null, "raman_active": true, "kinetic_energy": "F 100%", "motion": "bends BeF₄ groups"}, {"frequency_cm-1": 260, "symmetry": "B1u (∥ c)", "relative_intensity": 0, "raman_active": false, "kinetic_energy": "F 100%", "motion": "bends BeF₄ groups"}, {"frequency_cm-1": 363, "symmetry": "B2g", "relative_intensity": null, "raman_active": true, "kinetic_energy": "F 94%", "motion": "bends BeF₄ groups"}, {"frequency_cm-1": 364, "symmetry": "B1u (∥ c)", "relative_intensity": 1, "raman_active": false, "kinetic_energy": "F 93%", "motion": "bends BeF₄ groups"}, {"frequency_cm-1": 364, "symmetry": "Ag", "relative_intensity": null, "raman_active": true, "kinetic_energy": "F 94%", "motion": "bends BeF₄ groups"}, {"frequency_cm-1": 367, "symmetry": "B3u (∥ a)", "relative_intensity": 0, "raman_active": false, "kinetic_energy": "F 94%", "motion": "bends BeF₄ groups"}, {"frequency_cm-1": 370, "symmetry": "Au", "relative_intensity": null, "raman_active": false, "kinetic_energy": "F 93%", "motion": "bends BeF₄ groups"}, {"frequency_cm-1": 371, "symmetry": "B2u (∥ b)", "relative_intensity": 2, "raman_active": false, "kinetic_energy": "F 93%", "motion": "bends BeF₄ groups"}, {"frequency_cm-1": 372, "symmetry": "B3u (∥ a)", "relative_intensity": 2, "raman_active": false, "kinetic_energy": "F 94%", "motion": "bends BeF₄ groups"}, {"frequency_cm-1": 373, "symmetry": "B3g", "relative_intensity": null, "raman_active": true, "kinetic_energy": "F 94%", "motion": "bends BeF₄ groups"}, {"frequency_cm-1": 373, "symmetry": "Ag", "relative_intensity": null, "raman_active": true, "kinetic_energy": "F 94%", "motion": "bends BeF₄ groups"}, {"frequency_cm-1": 373, "symmetry": "B1g", "relative_intensity": null, "raman_active": true, "kinetic_energy": "F 94%", "motion": "bends BeF₄ groups"}, {"frequency_cm-1": 375, "symmetry": "B1u (∥ c)", "relative_intensity": 0, "raman_active": false, "kinetic_energy": "F 94%", "motion": "bends BeF₄ groups"}, {"frequency_cm-1": 380, "symmetry": "B2g", "relative_intensity": null, "raman_active": true, "kinetic_energy": "F 96%", "motion": "bends BeF₄ groups"}, {"frequency_cm-1": 542, "symmetry": "B3u (∥ a)", "relative_intensity": 0, "raman_active": false, "kinetic_energy": "F 100%", "motion": "stretches Be–F symmetrically"}, {"frequency_cm-1": 542, "symmetry": "Ag", "relative_intensity": null, "raman_active": true, "kinetic_energy": "F 100%", "motion": "stretches Be–F symmetrically"}, {"frequency_cm-1": 542, "symmetry": "B1u (∥ c)", "relative_intensity": 0, "raman_active": false, "kinetic_energy": "F 100%", "motion": "stretches Be–F symmetrically"}, {"frequency_cm-1": 543, "symmetry": "B2g", "relative_intensity": null, "raman_active": true, "kinetic_energy": "F 100%", "motion": "stretches Be–F symmetrically"}, {"frequency_cm-1": 787, "symmetry": "Ag", "relative_intensity": null, "raman_active": true, "kinetic_energy": "Be 85%, F 15%", "motion": "stretches Be–F antisymmetrically"}, {"frequency_cm-1": 790, "symmetry": "B1u (∥ c)", "relative_intensity": 99, "raman_active": false, "kinetic_energy": "Be 85%, F 15%", "motion": "stretches Be–F antisymmetrically"}, {"frequency_cm-1": 796, "symmetry": "B2u (∥ b)", "relative_intensity": 100, "raman_active": false, "kinetic_energy": "Be 84%, F 16%", "motion": "stretches Be–F antisymmetrically"}, {"frequency_cm-1": 796, "symmetry": "Au", "relative_intensity": null, "raman_active": false, "kinetic_energy": "Be 84%, F 16%", "motion": "stretches Be–F antisymmetrically"}, {"frequency_cm-1": 797, "symmetry": "B1g", "relative_intensity": null, "raman_active": true, "kinetic_energy": "Be 84%, F 16%", "motion": "stretches Be–F antisymmetrically"}, {"frequency_cm-1": 798, "symmetry": "B3g", "relative_intensity": null, "raman_active": true, "kinetic_energy": "Be 84%, F 16%", "motion": "stretches Be–F antisymmetrically"}, {"frequency_cm-1": 798, "symmetry": "B2g", "relative_intensity": null, "raman_active": true, "kinetic_energy": "Be 84%, F 15%", "motion": "stretches Be–F antisymmetrically"}, {"frequency_cm-1": 810, "symmetry": "B3u (∥ a)", "relative_intensity": 94, "raman_active": false, "kinetic_energy": "Be 84%, F 16%", "motion": "stretches Be–F antisymmetrically"}, {"frequency_cm-1": 819, "symmetry": "B1u (∥ c)", "relative_intensity": 0, "raman_active": false, "kinetic_energy": "Be 84%, F 16%", "motion": "stretches Be–F antisymmetrically"}, {"frequency_cm-1": 823, "symmetry": "Ag", "relative_intensity": null, "raman_active": true, "kinetic_energy": "Be 84%, F 16%", "motion": "stretches Be–F antisymmetrically"}, {"frequency_cm-1": 836, "symmetry": "B3u (∥ a)", "relative_intensity": 3, "raman_active": false, "kinetic_energy": "Be 83%, F 17%", "motion": "stretches Be–F antisymmetrically"}, {"frequency_cm-1": 841, "symmetry": "B2g", "relative_intensity": null, "raman_active": true, "kinetic_energy": "Be 83%, F 17%", "motion": "stretches Be–F antisymmetrically"}]}, "structure": {"cell": {"a": 8.155, "b": 6.129, "c": 10.698}, "sites": [["Cs", "4c", 0.0149, 0.25, 0.1878], ["Cs", "4c", 0.3369, 0.25, 0.905], ["Be", "4c", 0.256, 0.25, 0.5838], ["F", "4c", 0.1947, 0.25, 0.4454], ["F", "4c", 0.4458, 0.25, 0.5918], ["F", "8d", 0.1872, 0.0425, 0.6494]], "relaxed_in": "r²SCAN", "starting_structure": "a calculated one from the Materials Project"}, "ground_state": {"method": "r²SCAN", "program": "dft", "energy_above_hull_meV_per_atom": 0, "magnetic_order": "none"}, "notes_on_the_results": {"notes": ["The second strongest line, at 790 cm⁻¹, is 99% as strong as the strongest, so a small error could make them change places.", "The Born charges, as means over directions and each element's atoms, are 1.34 for Cs, 1.79 for Be and −1.12 for F.", "The remaining notes are on the crystal's structure and ground state.", "Learned potentials relaxed some other structures of this formula and put them higher, and DFT didn't calculate them, so one may still be lower."]}, "run_times": {"this_property": ["r²SCAN DFPT Γ-point phonons, permittivity and Born charges with their ground state (28 atoms, 24 k-points, further k-points of its own for the field's response): 61 s on 16 vCPUs (AMD EPYC)."]}}